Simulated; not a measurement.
{"formula": "C22H12N4", "space_group": "P-1", "property": "orbital make-up of the electronic states", "method": {"name": "r²SCAN+rVV10, with Löwdin's projections of the states", "program": "our DFT code", "known_error": "In our tests on 61 crystals, our DFT code and VASP agreed within 0.05 eV on a centre and 1 point on a share nine times in ten, but another choice of orbitals often changes a share by 10 to 60% of itself, and typically moves a centre by 0.1 eV, or by 0.3 for an early metal's d and 0.7 for a metal's p."}, "notes": ["Our DFT code projects the states on free atoms' orbitals, made orthogonal by Löwdin's method, and our own script averages over energy, so counts and shares are approximate.", "A shell's centre is the mean energy of the middle 80% of its filled states, over all its element's atoms, and its marks are the means around their 10% and 90% points. Its count includes its share of the bonds, so a formally empty shell has one too.", "Energies are from the valence-band top, and states are counted down to −12 eV. A shell may have gaps between its marks, so its centre is a mean and needn't be a level. Weight in a distant band can pull a mark far out, and the centre too.", "The shares of the highest filled and the lowest empty state are means over any states that are degenerate with them. Those within 0.3 eV can differ, since a flatter band nearby can outweigh that state.", "The rest of the states lies in shells that aren't named, such as most elements' outer s, or in no orbital, as between the atoms."], "caution": "Some of these results are doubtful; see the notes after them.", "values": {"filled_shells": {"C 2p": {"electrons_per_atom": 2.7, "centre_eV": -5.11, "lower_mark_eV": -10.0, "upper_mark_eV": -1.5}, "H 1s": {"electrons_per_atom": 0.7, "centre_eV": -5.88, "lower_mark_eV": -9.8, "upper_mark_eV": -3.0}, "N 2p": {"electrons_per_atom": 3.5, "centre_eV": -3.96, "lower_mark_eV": -5.0, "upper_mark_eV": -2.6}}, "shares_within_0.3_eV_of_the_valence_band_top_percent": {"C 2p": 99, "the rest": 1}, "shares_within_0.3_eV_of_the_conduction_band_bottom_percent": {"C 2p": 71, "N 2p": 28, "the rest": 1}, "shares_of_the_highest_filled_state_percent": {"C 2p": 99, "N 2p": 1, "the rest": 1}, "shares_of_the_lowest_empty_state_percent": {"C 2p": 69, "N 2p": 30, "the rest": 1}}, "structure": {"cell": {"a": 7.247, "b": 7.76, "c": 8.064, "alpha": 84.72, "beta": 79.99, "gamma": 61.5}, "sites": [["C", "2i", 0.0041, 0.446, 0.4311], ["C", "2i", 0.0379, 0.715, 0.5348], ["C", "2i", 0.0518, 0.5041, 0.2647], ["C", "2i", 0.085, 0.7674, 0.372], ["C", "2i", 0.0907, 0.6618, 0.2362], ["C", "2i", 0.3049, 0.9452, 0.9512], ["C", "2i", 0.386, 0.8386, 0.7994], ["C", "2i", 0.3908, 0.6535, 0.8077], ["C", "2i", 0.4392, 0.1051, 0.6504], ["C", "2i", 0.4461, 0.9171, 0.6507], ["C", "2i", 0.4893, 0.1855, 0.505], ["H", "2i", 0.0312, 0.7954, 0.6406], ["H", "2i", 0.0577, 0.4215, 0.1607], ["H", "2i", 0.1208, 0.8886, 0.3461], ["H", "2i", 0.1281, 0.7045, 0.1084], ["H", "2i", 0.3935, 0.1835, 0.7671], ["H", "2i", 0.4832, 0.3277, 0.5062], ["N", "2i", 0.2327, 0.0353, 0.0741], ["N", "2i", 0.3911, 0.5035, 0.8181]], "relaxed_in": "r²SCAN+rVV10", "starting_structure": "a measured one from the Crystallography Open Database"}, "ground_state": {"method": "r²SCAN+rVV10", "program": "our DFT code", "energy_above_hull_meV_per_atom": 319, "magnetic_order": "none"}, "notes_on_the_results": {"notes": ["What a shell has below the lowest energy that is counted, as in the 2s bands of N, O and F, is left out, so its count can be short. That limit may run through a band here, so the marks and centres of C 2p may depend on it.", "The remaining notes are on the crystal's structure and ground state.", "In our tests on crystals of molecules, so narrow a gap in r²SCAN+rVV10 was typically 25 to 40% narrower than HSE06's, which may itself be too narrow."]}, "run_times": {"this_property": ["Our DFT code, r²SCAN+rVV10 single point with density of states (38 atoms, 100 k-points, 504-point k-mesh for the density of states): 80 s on 16 vCPUs (AMD EPYC)."]}}